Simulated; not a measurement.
{"formula": "Zr2V3Si", "space_group": "P6_3/mmc", "property": "optical response and colour of a metal", "method": {"name": "r²SCAN", "program": "our DFT code", "known_error": "In our tests on 21 metals, its reflectance near 633 nm missed the measured one by 4 percentage points in the median, but by 19 to 28 in copper, TiN and AuAl₂, and in an earlier test by 38 in VN."}, "notes": ["The spectrum is that of independent particles, without local fields or spin–orbit coupling. The free electrons' damping isn't calculated, but taken as 0.1 eV. The transitions between bands are smeared by 0.1 eV, and their lifetimes, which would smooth peaks and dips, are left out.", "A reflectance is a flat surface's at normal incidence, and the colour is that of its mirror reflection in daylight. They and ε are means over polarisations. The film is free-standing and has that mean ε, and the sunlight is AM1.5G. The sphere is far smaller than the wavelength, and a value for a range is a mean over photon energy.", "These are the figures of the magnetic order that is given, and can change much with that order. The plasma energy and colour can be far off if the moments are false. Its magnetic order, with its orbitals, has less symmetry than the structure, and so adds to any difference between polarisations. Domains, or warmth, would average that part out.", "The lowest plasmon is taken as the first energy at which ε₁ rises through zero with an ε₂ under 2, or under 5 if that zero is sharp. The strongest peak of energy loss can lie far higher. Over 8 eV ε₁ often grazes zero, so the plasmon can be many eV wide, and another zero could have counted. Its energy hasn't been tested against measurement.", "The remaining notes are on the crystal's structure and ground state.", "r²SCAN can give a metal moments that are too large, or that the real one lacks, and can choose the wrong order."], "caution": "The crystal's structure or ground state is in some doubt; see the notes after the results.", "structure": {"cell": {"a": 5.209, "c": 8.552}, "sites": [["Zr", "4f", "1/3", "2/3", 0.0563], ["V", "6h", 0.8265, 0.653, 0.25], ["Si", "2a", 0, 0, 0]], "relaxed_in": "r²SCAN", "starting_structure": "a calculated one from the Alexandria database"}, "values": {"unscreened_plasma_energy_of_free_electrons_eV": 2.3, "polarisation_of_plasmon_and_onset": "across c", "lowest_plasmon_eV": 18.06, "interband_onset_eV": null, "reflectance_percent": {"450 nm": 53, "550 nm": 53, "633 nm": 57, "650 nm": 57}, "permittivity_at_633_nm": {"ε1": -1.6, "ε2": 22}, "interband_ε2": {"0.5 eV": 87, "0.75 eV": 64, "1 eV": 51, "1.25 eV": 41, "1.5 eV": 30, "2 eV": 21, "3 eV": 17, "5 eV": 11}, "plasmonic_quality_−ε1/ε2_at_633_nm": 0.07, "colour_CIELAB": {"L*": 78, "a*": 2, "b*": 1, "C*": 2}, "sunlight_absorbed_by_an_opaque_piece_percent": 40, "daylight_through_a_10_nm_film_percent": 22, "width_of_hyperbolic_range_eV": null, "absorption_of_a_small_sphere_in_water_um2_per_um3": {"400 to 700 nm": 13, "700 to 1350 nm": 4.3}, "mean_interband_ε2_from_800_to_2500_nm": 52}, "ground_state": {"method": "r²SCAN", "program": "our DFT code", "energy_above_hull_meV_per_atom": 93, "magnetic_order": "ferrimagnetic"}, "repeats": [{"of": "a metal's optical spectrum", "report": ["Where the record gives no value, any figure that this repeat has for it isn't a value either.", "Optical spectrum by independent particles, in VASP with r²SCAN, on the structure that r²SCAN relaxed in our DFT code, without local fields or spin–orbit coupling. It takes from our DFT code what the highest bands add to ε₁. The free electrons' damping isn't calculated, but taken as 0.1 eV. VASP smears the transitions by 0.25 eV, against 0.1 in our DFT code, so more of the lowest ones' absorption can show at 0.5 eV.", "The free electrons' plasma energy is 2.30 eV (2.4 across c and 2.2 along c). The plasmon is given for light polarised across c, where the crystal conducts best. That polarisation's ε₁ first rises through zero at 0.18 eV, but with an ε₂ of 165 that is too damped to count as a plasmon. The lowest zero that is sharp, or has little loss, is the plasmon at 18.08 eV.", "The transitions between bands give a mean ε₂ of 86 at 0.5 eV, 51 at 1 eV, 22 at 2 eV, 17 at 3 eV and 10 at 5 eV. For light polarised across c, their ε₂ is already over 1 at 0.3 eV, the lowest energy that is looked at, so no onset is given. A clear window, in which it stays under 1 just above the plasmon, is looked for only where the plasmon lies under 5 eV.", "At 633 nm (1.96 eV) the mean ε is −1.2 + 22i, so that −ε₁/ε₂ is 0.05, and a flat surface reflects 56%, as a mean over polarisations. With the polarisation, the reflectance runs from 55 to 58%, a contrast of 3 points.", "It reflects 53% at 450 nm, 53% at 550 nm and 57% at 650 nm. In daylight that is a lightness L* of 78, with a* = 2 (red is positive and green negative) and b* = 1 (yellow is positive and blue negative), for a chroma of 2.", "An opaque piece absorbs 40% of sunlight (AM1.5G), and a free film 10 nm thick, with its ε averaged over directions, would pass 22% of daylight.", "A sphere of it in water, far smaller than the wavelength, has a cross-section for absorption, in μm² for each μm³, of 13 from 400 to 700 nm and 4.2 from 700 to 1350 nm, as means over photon energy. It has no strong, clear peak between 0.5 and 5 eV, but rises to 49 by 5 eV. The sphere's plasmon needs ε₁ near −3.5 and a small ε₂.", "From 800 to 2500 nm the transitions between bands give a mean ε₂ of 52. Within that range their ε₂ is 86 at 0.5 eV, 64 at 0.75 eV, 51 at 1 eV, 40 at 1.25 eV and 31 at 1.5 eV.", "From 2.04 eV to 3.08 eV, ε₁ is negative for one polarisation and positive for another, and that is the widest of several such stretches. But to count as hyperbolic it has to be larger in size than ε₂ in both, and no such range is 0.05 eV wide. Within that stretch it comes nearest at 2.64 eV, where ε is 1.8 + 19i across c and −2.6 + 19i along c.", "These values are from the mean of the spectra on several k-meshes, whose plasma energies are 2.2, 2.3 and 2.4 eV."]}], "notes_on_the_results": {"notes": ["The free electrons' plasma energy is 2.30 eV (2.3 across c and 2.2 along c). The plasmon is given for light polarised across c, where the crystal conducts best. That polarisation's ε₁ first rises through zero at 0.22 eV, but with an ε₂ of 154 that is too damped to count as a plasmon. The lowest zero that is sharp, or has little loss, is the plasmon at 18.06 eV.", "For light polarised across c, the ε₂ of the transitions between bands is already over 1 at 0.3 eV, the lowest energy that is looked at, so no onset is given. A clear window, in which it stays under 1 just above the plasmon, is looked for only where the plasmon lies under 5 eV.", "At 633 nm, depending on the polarisation, the reflectance runs from 55 to 59%, a contrast of 3 points by the unrounded values.", "The absorption of a small sphere of it in water has no strong, clear peak between 0.5 and 5 eV, but rises to 48 μm² per μm³ by 5 eV. The sphere's plasmon needs ε₁ near −3.5 and a small ε₂.", "From 2.24 eV to 3.05 eV, ε₁ is negative for one polarisation and positive for another, and that is the widest of several such stretches. But to count as hyperbolic it has to be larger in size than ε₂ in both, and no such range is 0.05 eV wide. Within that stretch it comes nearest at 2.53 eV, where ε is 2.3 + 19i across c and −2.9 + 19i along c.", "The order of its spins splits polarisations that the structure makes alike, so its contrast between polarisations and any hyperbolic range may owe something to that order, and aren't given as values.", "The remaining notes are on the crystal's structure and ground state.", "A non-collinear magnetic order, of which none was calculated, is likely to be lower.", "In its magnetic order, a distortion shifts atoms by up to 0.02 Å, which is averaged out in the structure that is given."]}, "run_times": {"this_property": ["Our DFT code, r²SCAN single point with independent-particle optics (12 atoms, 500 k-points, 180 bands, k·p interpolation between the k-points, spin-polarised): 2.6 min on 16 vCPUs (Intel Xeon)."]}}